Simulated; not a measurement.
{"formula": "HgGeI4", "space_group": "C2/m", "property": "band gap", "method": {"name": "HSE06, without phonons or spin–orbit coupling, but for the values that name the coupling", "program": "dft", "known_error": "In our tests on 31 oxides and halides of Zn, Cd, Ga, In, Ge, Sn or Sb, HSE06's gap was nearly always narrower than the measured one, by 0.55 eV on average."}, "notes": ["HSE06's band edges were sought on its k-mesh, at points where the ground state's bands lie at or near their edges, and where its own levels pointed to a narrower gap. So a place that symmetry doesn't fix is usually taken from those bands, and is only rough.", "The change that spin–orbit coupling makes to the gap is from HSE06 made self-consistent with it.", "Coordinates of k are in the reciprocal axes of the conventional cell."], "structure": {"cell": {"a": 15.554, "b": 4.254, "c": 7.304, "beta": 117.28}, "sites": [["Hg", "2a", 0, 0, 0], ["Ge", "2d", 0, 0.5, 0.5], ["I", "4i", 0.1279, 0, 0.465], ["I", "4i", 0.3727, 0, 0.0424]], "relaxed_in": "r²SCAN+rVV10", "starting_structure": "a calculated one from the Alexandria database"}, "values": {"band_gap_eV": 1.59, "gap_type": "indirect", "valence_top_at": "near k = (0.08, 0.23, −0.4)", "conduction_bottom_at": "near k = (1, 0.46, −0.5)", "least_direct_gap_eV": 2.23, "least_direct_gap_at": "near k = (0.95, 0.46, −0.44)", "band_gap_with_spin_orbit_eV": 1.53, "least_direct_gap_with_spin_orbit_eV": 2.06}, "ground_state": {"method": "r²SCAN+rVV10", "program": "dft", "energy_above_hull_meV_per_atom": 26, "band_gap_eV": 1.09, "band_gap_with_spin_orbit_eV": 1.05, "magnetic_order": "none"}, "run_times": {"this_property": ["HSE06 single point with band energies, 2 runs (6 atoms): 13 s (16 k-points, bands at 3 k-points) and 16 s (80 k-points, bands at 8 k-points) on 16 vCPUs.", "HSE06+SOC single point with band energies (6 atoms, 16 k-points, bands at 3 k-points): 97 s on 16 vCPUs (Intel Xeon).", "Together these used 34 vCPU-minutes."]}}